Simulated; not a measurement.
{"material": "amorphous SiO₂/largely crystalline HfO₂ with an oxide layer of 50% La and 50% Zr, at 3.6×10¹⁴ cations/cm²", "family": "thinner and thicker dipole layers between amorphous silica and largely crystalline hafnia", "design": {"dopant": "La", "codopant": "Zr", "share": 50, "cations": 4}, "added_cations_1e14_per_cm2": {"La": 1.81, "Zr": 1.81}, "method": "Learned potentials made this structure. NEP89 quenched the two films, and PET-MAD relaxed them, and then, with every mass set to 25 u, melted the middle of the stack at 5000 K, held it at 3200 K for 4.5 ps, cooled it to 1400 K in 9 ps and then to 100 K, and relaxed it. r²SCAN at 500 eV (PAW, Γ point, dipole correction) then relaxed it for up to 12 steps, towards 0.12 eV/Å. Atoms tagged 0 stayed where the potentials put them, and those tagged 2 moved as one body. The undoped stacks' and crystalline oxides' values were calculated beforehand in the DFT code, with the same PAW files. A threshold shift is the vacuum step of a blank, which is the same stack with a layer of HfO₂, less this stack's. The blank's layer has as many cations as this one. What HSE06 adds to the blank is taken from a blank with eight. No cell was tested for whether bonds still join the silica to the hafnia.", "check_against_measurements": "At this dose the method failed its check. With La, Al and Y, mean shifts from the blank were 0.165 V off, where predicting no shift gives 0.166, though the three came out in the measured order. From the stack with no layer, which wasn't the check's zero, they were 0.05 V off. The measured values were interpolated or scaled from other doses, and the other elements and quantities are unchecked at this one. Measured with La alone, in other stacks: −55 mV for each 10¹⁴/cm² (Suarez-Segovia et al., IEEE Electron Device Letters), and −0.35 V from a cap of unknown dose (Sato et al., VLSI Symposium 2008). No measured shift was compared for Zr.", "limits": "There is no silicon channel, gate metal or fixed charge, and the layer was put at the interface by hand. The potentials have no explicit long-range electrostatics. PET-MAD's energies favour large dipoles more than r²SCAN's do, so it probably exaggerates differences between layers. The slab's free faces can set its gap. The melt's height is fixed by an assumed volume for each oxide, which the added thickness mostly repeats.", "note": "This is one small glass. Its step scatters from glass to glass by 0.6 to 1.2 V, depending on the layer, so only the mean of many is a prediction. A state's shares are as the DFT code divides it among the atoms, and another division would give other shares.", "zero_of_the_shifts": "The blank only adds HfO₂ to HfO₂, which should shift nothing, yet its vacuum step lies 0.21 ± 0.05 V from that of the stack with no layer, for an unknown cause. So the zero of these shifts is unsure by about that much, and those from the blank were mostly more negative than the measured ones.", "threshold_shift_of_all_cells_V": {"mean": -0.257, "standard_error": 0.071, "cells": 127, "mean_from_the_stack_with_no_layer": -0.046}, "r2SCAN": {"vacuum_step_hafnia_less_silica_eV": -1.625, "slab_gap_eV": 4.028, "highest_filled_state_shares": {"O": 0.95, "Si": 0.01, "Hf": 0.03, "Zr": 0.01, "La": 0.01}, "lowest_empty_state_shares": {"O": 0.4, "Si": 0.0, "Hf": 0.59, "Zr": 0.01, "La": 0.0}, "threshold_shift_V": -0.036, "largest_force_left_eV_per_angstrom": 0.092, "dopants": {"La": {"effective_coordination_number": 6.29, "oxygen_bond_angstrom": 2.471, "share_of_its_oxygens_on_Si": 0.57, "share_of_its_oxygens_on_Hf": 0.79}, "Zr": {"effective_coordination_number": 5.03, "oxygen_bond_angstrom": 2.081, "share_of_its_oxygens_on_Si": 0.45, "share_of_its_oxygens_on_Hf": 0.64}}, "Si_O_Si_bridges": 39, "oxygens_on_one_Si": 18, "O_O_bonds": 0}, "structure_from_the_learned_potentials": {"cell_angstrom": [10.5, 10.5, 28.0], "elements": "O Si O O O O Si O O O Si O O O Si O O Si O Si O Si O O O Si O Si Si O Si Si O O O O Si O O O O O Si O O O O O Si Si Si Si O O O O O O O O Si O O Si Si Si O O Si O Si O O Hf O Hf Hf Hf Hf O Hf O Hf Hf O O Hf O Hf O Hf O Hf O O Hf O O O Hf O Hf O O O O O O O O O O Hf O O O O O O O O O O O Hf Hf Hf O Hf O O Hf O O O O Hf O Hf O Hf O O O Zr O O O La O La Zr O O O", "tags": "01010000100110100100010101110100001000111101111011010101101111101001001111221122122112121211222211111221222112212122211112221221111212111222212111111111111", "positions_angstrom": [[2.121, 7.28, 5.248], [6.095, 8.199, 9.973], [10.264, 1.556, 7.982], [2.845, 0.188, 17.209], [2.691, 8.242, 7.737], [8.355, 8.876, 6.802], [4.831, 10.38, 6.131], [0.05, 10.174, 6.022], [3.891, 0.145, 12.442], [6.27, 8.581, 8.37], [0.687, 0.964, 6.759], [1.571, 10.29, 11.193], [1.618, 2.551, 9.697], [10.127, 7.461, 5.619], [1.162, 8.68, 11.272], [0.096, 8.623, 8.034], [5.405, 4.219, 6.397], [4.627, 5.541, 10.112], [1.073, 3.748, 7.587], [0.381, 2.865, 8.742], [3.674, 9.359, 5.553], [9.839, 4.522, 10.92], [3.021, 3.514, 5.724], [5.663, 9.465, 10.875], [0.8, 4.905, 5.264], [4.825, 5.019, 13.019], [4.481, 3.635, 13.858], [1.788, 0.522, 15.946], [0.868, 6.426, 5.831], [5.274, 4.825, 11.439], [1.425, 3.586, 6.012], [3.498, 0.993, 8.354], [4.831, 1.484, 5.657], [4.603, 10.494, 7.724], [6.47, 10.378, 13.162], [6.742, 6.724, 6.64], [9.913, 8.779, 6.572], [4.023, 2.496, 7.956], [3.566, 0.799, 9.925], [3.162, 4.735, 10.165], [1.848, 8.108, 12.609], [9.635, 6.082, 10.542], [6.857, 8.356, 6.884], [6.235, 5.469, 13.718], [3.708, 3.616, 16.578], [9.745, 3.652, 9.554], [7.539, 7.67, 10.581], [1.055, 6.288, 7.45], [7.439, 5.078, 17.697], [8.967, 7.364, 11.293], [1.317, 7.613, 8.34], [9.58, 6.438, 14.28], [0.813, 2.128, 5.609], [0.043, 7.534, 14.888], [2.126, 0.716, 7.501], [1.645, 9.621, 15.073], [2.704, 2.392, 11.849], [6.137, 9.443, 5.888], [8.796, 6.901, 12.864], [1.547, 7.733, 9.955], [2.866, 0.78, 11.375], [0.89, 4.305, 11.493], [6.99, 1.032, 16.701], [5.452, 5.758, 7.011], [5.214, 9.688, 12.43], [3.242, 7.932, 6.219], [4.287, 6.706, 6.404], [4.867, 7.146, 10.328], [4.372, 2.923, 6.413], [5.309, 5.519, 8.617], [2.192, 3.575, 10.814], [10.013, 8.601, 11.293], [1.398, 2.508, 18.45], [9.951, 9.371, 15.502], [2.607, 3.446, 20.732], [4.357, 4.86, 21.217], [2.504, 5.984, 17.678], [9.744, 0.315, 18.421], [4.357, 10.107, 21.231], [6.111, 5.972, 20.937], [5.004, 10.436, 16.952], [9.606, 3.442, 20.735], [0.857, 4.857, 21.217], [2.615, 9.039, 18.626], [1.131, 4.621, 16.693], [2.607, 0.72, 20.935], [9.676, 7.191, 18.751], [4.356, 8.733, 22.703], [5.348, 2.966, 15.554], [7.853, 3.485, 22.69], [7.996, 4.42, 13.7], [9.477, 8.906, 17.578], [9.608, 2.191, 22.319], [2.606, 8.694, 20.747], [4.353, 3.488, 22.688], [0.858, 10.106, 21.231], [4.274, 8.922, 15.743], [9.041, 5.58, 17.578], [9.146, 2.251, 17.972], [10.488, 3.82, 18.068], [0.282, 0.427, 16.671], [7.859, 4.858, 21.221], [0.856, 6.292, 22.748], [7.83, 7.298, 19.273], [4.358, 1.049, 22.748], [6.104, 3.448, 20.733], [6.104, 8.695, 20.748], [0.745, 5.332, 19.143], [10.138, 4.93, 14.01], [0.858, 1.048, 22.749], [0.86, 3.486, 22.688], [8.238, 6.006, 15.108], [2.607, 7.439, 22.327], [3.799, 4.773, 18.934], [7.862, 6.292, 22.751], [9.607, 0.715, 20.94], [6.109, 0.72, 20.937], [6.89, 3.767, 16.842], [8.66, 4.033, 11.899], [4.933, 1.116, 15.309], [0.926, 10.082, 19.199], [9.608, 5.97, 20.933], [9.605, 8.691, 20.746], [4.357, 6.293, 22.747], [7.106, 2.156, 18.434], [7.856, 10.105, 21.233], [6.107, 2.196, 22.318], [5.051, 1.846, 18.217], [3.342, 2.93, 18.469], [7.62, 4.261, 19.099], [7.967, 9.09, 15.19], [2.608, 2.196, 22.317], [4.478, 9.778, 19.055], [2.606, 5.972, 20.932], [2.827, 6.513, 15.776], [1.941, 1.892, 15.18], [5.91, 7.803, 18.809], [7.857, 1.046, 22.753], [9.609, 7.438, 22.327], [0.857, 8.733, 22.703], [6.109, 7.441, 22.328], [1.289, 7.578, 18.086], [7.852, 8.732, 22.704], [7.845, 0.331, 19.161], [7.512, 0.626, 14.652], [6.312, 8.933, 17.324], [4.802, 8.341, 13.265], [9.417, 0.479, 14.407], [6.304, 7.557, 15.245], [3.531, 5.924, 13.318], [2.055, 4.127, 14.607], [2.978, 7.984, 14.308], [7.211, 2.746, 14.355], [6.328, 6.225, 17.441], [3.873, 7.371, 18.42]]}, "structure_after_r2SCAN": {"cell_angstrom": [10.5, 10.5, 28.0], "elements": "O Si O O O O Si O O O Si O O O Si O O Si O Si O Si O O O Si O Si Si O Si Si O O O O Si O O O O O Si O O O O O Si Si Si Si O O O O O O O O Si O O Si Si Si O O Si O Si O O Hf O Hf Hf Hf Hf O Hf O Hf Hf O O Hf O Hf O Hf O Hf O O Hf O O O Hf O Hf O O O O O O O O O O Hf O O O O O O O O O O O Hf Hf Hf O Hf O O Hf O O O O Hf O Hf O Hf O O O Zr O O O La O La Zr O O O", "tags": "01010000100110100100010101110100001000111101111011010101101111101001001111221122122112121211222211111221222112212122211112221221111212111222212111111111111", "positions_angstrom": [[2.121, 7.28, 5.248], [6.108, 8.245, 9.963], [10.264, 1.556, 7.982], [3.048, 0.466, 17.028], [2.691, 8.242, 7.737], [8.355, 8.876, 6.802], [4.831, 10.38, 6.131], [0.05, 10.174, 6.022], [3.925, 0.195, 12.425], [6.27, 8.581, 8.37], [0.687, 0.964, 6.759], [1.589, 10.358, 11.191], [1.622, 2.577, 9.701], [10.127, 7.461, 5.619], [1.197, 8.745, 11.239], [0.096, 8.623, 8.034], [5.405, 4.219, 6.397], [4.66, 5.592, 10.1], [1.073, 3.748, 7.587], [0.381, 2.865, 8.742], [3.674, 9.359, 5.553], [9.893, 4.615, 10.86], [3.021, 3.514, 5.724], [5.679, 9.563, 10.781], [0.8, 4.905, 5.264], [4.952, 5.152, 12.932], [4.609, 3.773, 13.754], [2.001, 0.747, 15.751], [0.868, 6.426, 5.831], [5.397, 4.888, 11.372], [1.425, 3.586, 6.012], [3.498, 0.993, 8.354], [4.831, 1.484, 5.657], [4.603, 10.494, 7.724], [6.577, 10.539, 13.002], [6.742, 6.724, 6.64], [9.913, 8.779, 6.572], [4.023, 2.496, 7.956], [3.579, 0.823, 9.923], [3.208, 4.775, 10.174], [1.892, 8.17, 12.564], [9.672, 6.172, 10.467], [6.857, 8.356, 6.884], [6.343, 5.632, 13.649], [3.867, 3.845, 16.425], [9.763, 3.701, 9.527], [7.557, 7.743, 10.584], [1.055, 6.288, 7.45], [7.69, 5.365, 17.478], [9.01, 7.449, 11.236], [1.317, 7.613, 8.34], [9.69, 6.62, 14.237], [0.813, 2.128, 5.609], [0.145, 7.746, 14.789], [2.126, 0.716, 7.501], [1.828, 9.826, 14.918], [2.744, 2.457, 11.826], [6.137, 9.443, 5.888], [8.865, 6.994, 12.815], [1.569, 7.768, 9.947], [2.885, 0.842, 11.372], [0.934, 4.391, 11.444], [7.196, 1.319, 16.487], [5.452, 5.758, 7.011], [5.303, 9.822, 12.341], [3.242, 7.932, 6.219], [4.287, 6.706, 6.404], [4.885, 7.198, 10.317], [4.372, 2.923, 6.413], [5.309, 5.519, 8.617], [2.222, 3.621, 10.784], [10.047, 8.689, 11.25], [1.58, 2.773, 18.295], [10.121, 9.628, 15.324], [2.864, 3.743, 20.523], [4.614, 5.157, 21.009], [2.728, 6.226, 17.539], [10.011, 0.633, 18.22], [4.614, 10.404, 21.022], [6.369, 6.269, 20.728], [5.208, 10.678, 16.781], [9.863, 3.74, 20.527], [1.114, 5.155, 21.009], [2.842, 9.294, 18.418], [1.333, 4.874, 16.527], [2.864, 1.017, 20.726], [9.903, 7.518, 18.586], [4.613, 9.031, 22.494], [5.517, 3.155, 15.431], [8.11, 3.782, 22.481], [8.118, 4.618, 13.648], [9.701, 9.219, 17.406], [9.865, 2.489, 22.111], [2.863, 8.991, 20.539], [4.611, 3.785, 22.48], [1.115, 10.403, 21.022], [4.436, 9.157, 15.629], [9.288, 5.901, 17.422], [9.371, 2.54, 17.724], [10.691, 4.109, 17.901], [0.49, 0.711, 16.45], [8.116, 5.155, 21.012], [1.114, 6.589, 22.54], [8.063, 7.598, 19.098], [4.615, 1.346, 22.539], [6.361, 3.745, 20.525], [6.362, 8.992, 20.539], [1.025, 5.605, 18.958], [10.24, 5.109, 13.985], [1.115, 1.345, 22.54], [1.117, 3.784, 22.479], [8.345, 6.219, 15.075], [2.865, 7.736, 22.118], [4.046, 5.013, 18.744], [8.12, 6.589, 22.542], [9.864, 1.012, 20.731], [6.366, 1.018, 20.728], [7.121, 4.055, 16.628], [8.738, 4.154, 11.87], [5.123, 1.313, 15.128], [1.18, 10.367, 18.996], [9.866, 6.267, 20.724], [9.862, 8.989, 20.537], [4.614, 6.59, 22.538], [7.347, 2.442, 18.203], [8.113, 10.403, 21.024], [6.365, 2.493, 22.109], [5.278, 2.122, 18.007], [3.544, 3.168, 18.3], [7.884, 4.543, 18.882], [8.145, 9.336, 15.023], [2.865, 2.494, 22.108], [4.705, 10.05, 18.858], [2.863, 6.269, 20.724], [3.035, 6.755, 15.633], [2.183, 2.088, 14.951], [6.134, 8.077, 18.624], [8.115, 1.344, 22.544], [9.866, 7.735, 22.118], [1.115, 9.03, 22.494], [6.366, 7.738, 22.12], [1.519, 7.854, 17.889], [8.11, 9.029, 22.495], [8.106, 0.652, 18.962], [7.67, 0.844, 14.443], [6.544, 9.203, 17.144], [4.96, 8.454, 13.168], [9.583, 0.727, 14.21], [6.468, 7.8, 15.085], [3.652, 6.049, 13.179], [2.192, 4.316, 14.434], [3.126, 8.186, 14.194], [7.325, 2.926, 14.194], [6.546, 6.493, 17.298], [4.1, 7.617, 18.266]]}, "run_times": ["melt and quench of 2 cells with the learned potential PET-MAD, 64 runs (155 atoms): 3,767 to 5,596 s each on 4 vCPUs (AMD EPYC, Intel Xeon).", "r²SCAN relaxation, 128 runs (155 atoms): 109 to 782 s each on 16 vCPUs (AMD EPYC, Intel Xeon).", "HSE06 single point, 3 runs (155 atoms): 532 to 714 s each on 16 vCPUs (AMD EPYC, Intel Xeon)."]}